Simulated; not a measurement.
{"formula": "CeWO4Cl", "space_group": "Pc", "property": "cell", "units": {"volume": "Å³ per atom"}, "notes": ["A calculated cell leaves out zero-point and thermal expansion, unless its method names them.", "The starting structure is a measured one from the Crystallography Open Database, with 56 atoms in the primitive cell.", "Each ground state has the lowest of a few collinear magnetic orders, which needn't be the real crystal's.", "A method without structure_from relaxed the crystal itself. Its time sums all of its runs on this crystal, with any search of magnetic orders. A method with structure_from starts from that ground state, whose runs its time leaves out, and so does one with relaxed_again_from, which then relaxes the crystal by its own method. Runs on elements and free atoms, which many crystals share, are mostly left out too. Machines differ, so like runs' times can differ severalfold. K-points are counted before symmetry."], "notes_on_several_methods": [{"methods": ["LDA", "PBEsol", "PBE+D3"], "note": "The ground state's runs didn't search the filling of the open d or f shell, so a state of lower energy, perhaps with a gap, may have been missed."}], "calculated": {"the local density approximation": [{"method": "LDA", "program": "our DFT code", "values": {"volume": 14.67}, "magnetic_order": "ferromagnetic, undecided", "vCPU_hours": 1088, "longest_run": "Our DFT code, LDA single point, with its SCF unconverged (112 atoms, 60 k-points, spin-polarised): 9.4 h on 32 vCPUs (Intel Xeon)"}], "GGAs": [{"method": "BLYP", "program": "our DFT code", "values": {"volume": 17.07}, "magnetic_order": "ferrimagnetic, undecided", "vCPU_hours": 4328, "longest_run": "Our DFT code, BLYP single point with band energies (112 atoms, 24 k-points, bands at 45 k-points, spin-polarised): 13 h on 32 vCPUs (Intel Xeon)"}, {"method": "PBE", "program": "our DFT code", "values": {"volume": 16.21}, "magnetic_order": "ferromagnetic, undecided", "vCPU_hours": 668, "longest_run": "Our DFT code, PBE relaxation (56 atoms, 50 k-points, spin-polarised, 20 steps): 3.3 h on 32 vCPUs (Intel Xeon)"}, {"method": "PBEsol", "program": "our DFT code", "values": {"volume": 15.25}, "magnetic_order": "ferromagnetic, undecided", "vCPU_hours": 1499, "longest_run": "Our DFT code, PBEsol relaxation (112 atoms, 30 k-points, spin-polarised, 15 steps): 10 h on 32 vCPUs (AMD EPYC)"}, {"method": "revPBE", "program": "our DFT code", "values": {"volume": 16.87}, "magnetic_order": "ferromagnetic, undecided", "vCPU_hours": 1527, "longest_run": "Our DFT code, revPBE relaxation (112 atoms, 24 k-points, spin-polarised, 5 steps): 6.2 h on 32 vCPUs (AMD EPYC)"}, {"method": "RPBE", "program": "our DFT code", "values": {"volume": 17.35}, "magnetic_order": "ferrimagnetic, undecided", "vCPU_hours": 2603, "longest_run": "Our DFT code, RPBE single point (112 atoms, 24 k-points, spin-polarised): 15 h on 32 vCPUs (Intel Xeon)", "notes_on_the_results": {"notes": ["Its relaxed structure has space group P-1."]}}], "GGAs with dispersion forces": [{"method": "PBE+D3", "program": "our DFT code", "values": {"volume": 15.64}, "magnetic_order": "ferromagnetic, undecided", "vCPU_hours": 1658, "longest_run": "Our DFT code, PBE+D3 relaxation (56 atoms, 100 k-points, spin-polarised, 23 steps): 6.9 h on 32 vCPUs (AMD EPYC)"}, {"method": "revPBE+D3", "program": "our DFT code", "caution": "Some of these results are doubtful; see the notes after them.", "values": {"volume": 15.75}, "magnetic_order": "ferromagnetic, undecided", "vCPU_hours": 814, "longest_run": "Our DFT code, revPBE+D3 single point (112 atoms, 16 k-points, spin-polarised, light settings): 2.4 h on 32 vCPUs (AMD EPYC)", "notes_on_the_results": {"notes": ["D3's coefficients change steeply with this crystal's size, which may have given it a false cell, energy, modulus or magnetic order."]}}], "meta-GGAs": [{"method": "MS2", "program": "VASP 6.6.1", "values": {"volume": 15.75}, "magnetic_order": "ferromagnetic, undecided"}, {"method": "r²SCAN", "program": "our DFT code", "values": {"volume": 15.84}, "magnetic_order": "antiferromagnetic", "vCPU_hours": 3662, "longest_run": "Our DFT code, r²SCAN relaxation (112 atoms, 18 k-points, spin-polarised, 14 steps): 16 h on 32 vCPUs (AMD EPYC)"}, {"method": "r²SCAN", "program": "VASP 6.6.1", "values": {"volume": 15.79}, "magnetic_order": "ferromagnetic, undecided"}, {"method": "r²SCAN+D4", "program": "our DFT code", "values": {"volume": 15.67}, "magnetic_order": "ferrimagnetic, undecided", "vCPU_hours": 2304, "longest_run": "Our DFT code, r²SCAN+D4 relaxation (56 atoms, 50 k-points, spin-polarised, 20 steps): 5.1 h on 32 vCPUs (Intel Xeon)"}, {"method": "r²SCAN+rVV10", "program": "our DFT code", "values": {"volume": 15.56}, "magnetic_order": "antiferromagnetic", "vCPU_hours": 6101, "longest_run": "Our DFT code, r²SCAN+rVV10 single point (112 atoms, 36 k-points, spin-polarised): 13 h on 32 vCPUs (Intel Xeon)"}], "functionals with a Hubbard U": [{"method": "r²SCAN+U", "program": "our DFT code", "values": {"volume": 15.9}, "magnetic_order": "ferrimagnetic, undecided", "vCPU_hours": 591, "longest_run": "Our DFT code, r²SCAN+U single point (112 atoms, 36 k-points, spin-polarised): 2.0 h on 32 vCPUs (AMD EPYC)"}], "hybrid functionals": [{"method": "B3LYP", "program": "Our DFT code and perhaps", "values": {"volume": 16.59}, "magnetic_order": "ferromagnetic", "vCPU_hours": 3302, "longest_run": "Our DFT code, B3LYP relaxation, unfinished (56 atoms, 4 k-points, spin-polarised): 20 h on 16 vCPUs (Intel Xeon)"}, {"method": "HSE06", "program": "our DFT code", "values": {"volume": 15.96}, "magnetic_order": "antiferromagnetic", "vCPU_hours": 2943, "longest_run": "Our DFT code, HSE06 relaxation (56 atoms, 4 k-points, spin-polarised, 6 steps): 5.1 h on 32 vCPUs (Intel Xeon)"}, {"method": "HSEsol", "program": "Our DFT code and perhaps", "values": {"volume": 15.42}, "magnetic_order": "antiferromagnetic, undecided", "vCPU_hours": 3184, "longest_run": "Our DFT code, HSEsol relaxation (56 atoms, 4 k-points, spin-polarised, 8 steps): 7.9 h on 32 vCPUs (AMD EPYC)"}, {"method": "PBE0", "program": "our DFT code", "values": {"volume": 15.95}, "magnetic_order": "ferromagnetic", "vCPU_hours": 3726, "longest_run": "Our DFT code, PBE0 relaxation (56 atoms, 4 k-points, spin-polarised, 8 steps): 9.5 h on 32 vCPUs (Intel Xeon)"}]}, "without_a_value": [{"methods": ["HSE06+D3 in our DFT code", "AM05 in VASP", "BEEF-vdW in VASP", "vdW-DF2 in VASP", "rev-vdW-DF2 in VASP", "optB86b-vdW in VASP", "optB88-vdW in VASP", "vdW-DF-cx in VASP", "vdW-DF3-opt2 in VASP", "rVV10 in VASP", "LAK in VASP", "PBEsol in VASP", "PBE in VASP", "revTPSS in VASP", "SCAN in VASP"], "why": "It gave no result. It was stopped before it finished."}, {"methods": ["r²SCANh in our DFT code", "r²SCAN0 in our DFT code"], "why": "It gave no result. The electrons did not reach self-consistency."}, {"methods": ["r²SCAN in ABINIT"], "why": "Our set-up doesn't run it."}, {"methods": ["r²SCAN-L in VASP"], "why": "Our set-up doesn't run it."}, {"methods": ["OFR2 in VASP"], "why": "Our set-up doesn't run it."}], "notes_on_the_results": {"notes": ["The ground states with a U are in r²SCAN+U (U = 1 eV on Ce and 3 eV on W)."], "notes_on_several_methods": [{"methods": ["LDA", "BLYP", "PBE", "PBEsol", "revPBE", "PBE+D3", "revPBE+D3", "MS2", "r²SCAN", "r²SCAN+D3", "r²SCAN+D4", "r²SCAN+rVV10", "r²SCAN+U", "B3LYP", "HSE06", "HSEsol", "PBE0"], "note": "Its relaxed structure has space group P2_1/c."}]}}